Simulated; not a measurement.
{"formula": "Ce3TaO6Br3", "space_group": "P6_3/m", "property": "orbital make-up of the electronic states", "method": {"name": "r²SCAN+U (U = 1 eV on Ce), with Löwdin's projections of the states", "program": "dft", "known_error": "We haven't tested it with a U on an f shell, and without a U another choice of orbitals often changes a share by 10 to 60% of itself, and typically moves a centre by 0.1 eV, or by 0.3 for an early metal's d and 0.7 for a metal's p."}, "notes": ["The DFT code projects the states on free atoms' orbitals, made orthogonal by Löwdin's method, and our own script averages over energy, so counts and shares are approximate.", "A shell's centre is the mean energy of the middle 80% of its filled states, over all its element's atoms, and its marks are the means around their 10% and 90% points. Its count includes its share of the bonds, so a formally empty shell has one too.", "What a shell has below the lowest energy that is counted, as in the 2s bands of N, O and F, is left out, so its count can be short.", "Energies are from the Fermi level, and states are counted down to −12 eV. A shell may have gaps between its marks, so its centre is a mean and needn't be a level. Weight in a distant band can pull a mark far out, and the centre too.", "The U lowers the filled states of the shell that it acts on and raises the empty ones, so these figures depend on its size.", "Densities of states are of both spins, and are converged to about 5%, except beside narrow peaks and in dips. Those at the Fermi level are averaged over about 0.1 eV, so beside a steep edge they take in its tail.", "Most metals' empty p shells aren't projected on, so their neighbours' counts and shares take in part of that weight.", "The d shell of Ce is wide enough to take in part of the neighbours' states, so its weight in the filled states and at the Fermi level can be too high.", "These states are calculated without spin–orbit coupling, which would split Br 4p, Ce 4f and Ta 5d.", "The remaining notes are on the crystal's structure and ground state.", "r²SCAN+U can choose the wrong magnetic order, or give one to a crystal that really has none."], "caution": "The crystal's structure or ground state is in some doubt; see the notes after the results.", "values": {"filled_shells": {"Ce 5d": {"electrons_per_atom": 1.3, "centre_eV": -4.01, "lower_mark_eV": -5.5, "upper_mark_eV": -2.2}, "Ce 4f": {"electrons_per_atom": 1.0, "centre_eV": -0.79, "lower_mark_eV": -3.5, "upper_mark_eV": 0.0}, "Ta 5d": {"electrons_per_atom": 2.3, "centre_eV": -5.13, "lower_mark_eV": -5.6, "upper_mark_eV": -3.5}, "O 2p": {"electrons_per_atom": 4.8, "centre_eV": -3.61, "lower_mark_eV": -5.4, "upper_mark_eV": -2.1}, "Br 4p": {"electrons_per_atom": 5.3, "centre_eV": -2.6, "lower_mark_eV": -4.4, "upper_mark_eV": -1.5}}, "states_at_the_fermi_level_per_eV_per_atom": 1.07, "mean_states_per_eV_per_atom_in_ranges_from_the_fermi_level": {"−1.5 to 0 eV": 0.21, "−0.3 to 0 eV": 0.51, "0 to 0.3 eV": 0.26, "0 to 1.5 eV": null}, "shares_at_the_fermi_level_percent": {"Ce 4f": 96, "O 2p": 2, "Br 4p": 1}, "states_at_the_fermi_level_per_eV_per_atom_of_its_element": {"Ce 5d": 0.023, "Ce 4f": 4.44, "Ta 5d": 0.028, "O 2p": 0.038, "Br 4p": 0.053}}, "structure": {"cell": {"a": 9.55, "c": 5.521}, "sites": [["Ce", "6h", 0.4198, 0.0831, 0.25], ["Ta", "2c", "1/3", "2/3", 0.25], ["O", "12i", 0.1571, 0.5297, 0.018], ["Br", "6h", 0.0485, 0.8039, 0.25]], "relaxed_in": "r²SCAN+U (U = 1 eV on Ce)", "starting_structure": "a guess, made by putting other elements into another crystal's structure, and relaxing or resizing it with learned potentials"}, "ground_state": {"method": "r²SCAN+U", "program": "dft", "energy_above_hull_meV_per_atom": 0, "magnetic_order": "ferromagnetic", "kind_of_order_is_decided_in_this_method": false}, "notes_on_the_results": {"notes": ["No mean is given from 0 to 1.5 eV, since so many states lie near the range's far end that the table's steps of 0.05 eV, with a slight error in the Fermi level, could change it by over a tenth.", "Within 1.5 eV of the Fermi level the density of states, per eV and atom and averaged over about 0.1 eV, is highest (2.51) at the upper end of that range. Unaveraged, it is under 0.002, as in a gap or a very light band, from about +0.09 to +1.34 eV.", "The remaining notes are on the crystal's structure and ground state.", "The magnetic order is undecided, since the lowest states are too close to rank with confidence.", "The electrons with a U may settle in several states, and this is the lowest that a search found in this cell.", "The ground state's Fermi level lies less than 0.1 eV below a gap of about 1.3 eV, with 2 holes between them for every 26 atoms.", "The crystal comes out as a metal with its U, which suits insulators: a U favours moments, and an order of charges or orbitals that would open a gap can be missed."]}, "run_times": {"this_property": ["r²SCAN+U single point with density of states (26 atoms, 175 k-points, 768-point k-mesh for the density of states, spin-polarised): 2.9 min on 16 vCPUs (Intel Xeon)."]}}